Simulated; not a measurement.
{"material": "amorphous SiO₂/largely crystalline HfO₂ with an oxide layer of 75% Ag and 25% Mg", "family": "dipole layers between amorphous silica and largely crystalline hafnia", "design": {"dopant": "Mg", "codopant": "Ag", "share": 75}, "added_cations_1e14_per_cm2": {"Ag": 5.44, "Mg": 1.81}, "method": "Learned potentials made this structure. NEP89 quenched the two films, and PET-MAD relaxed them, and then, with every mass set to 25 u, melted the middle of the stack at 5000 K, held it at 3200 K for 4.5 ps, cooled it to 1400 K in 9 ps and then to 100 K, and relaxed it. r²SCAN at 500 eV (PAW, Γ point, dipole correction) then relaxed it for up to 12 steps, towards 0.12 eV/Å. Atoms tagged 0 stayed where the potentials put them, and those tagged 2 moved as one body. The undoped stacks' and crystalline oxides' values were calculated beforehand in the DFT code, with the same PAW files. A threshold shift is the vacuum step of a blank, which is the same stack with a layer of HfO₂, less this stack's.", "check_against_measurements": "This method missed its check: for six elements, differences between mean shifts were 0.32 V off, where 0.25 was allowed and predicting no change gives 0.44. That supports a large change's direction, and not its size. The other quantities are unchecked. No measured shift was compared for Ag.", "limits": "There is no silicon channel, gate metal or fixed charge, and the layer was put at the interface by hand. The potentials have no explicit long-range electrostatics. PET-MAD's energies favour large dipoles more than r²SCAN's do, so it probably exaggerates differences between layers. The slab's free faces can set its gap. The melt's height is fixed by an assumed volume for each oxide, which the added thickness mostly repeats.", "note": "This is one small glass. Its step scatters from glass to glass by 0.6 to 1.2 V, depending on the layer, so only the mean of many is a prediction. A state's shares are as the DFT code divides it among the atoms, and another division would give other shares.", "zero_of_the_shifts": "The blank only adds HfO₂ to HfO₂, which should shift nothing, yet its vacuum step lies 0.26 ± 0.05 V from that of the stack with no layer, for an unknown cause. So the zero of these shifts is unsure by about that much, and those from the blank were mostly more negative than the measured ones.", "threshold_shift_of_all_cells_V": {"mean": -0.831, "standard_error": 0.078, "cells": 123, "mean_from_the_stack_with_no_layer": -0.569}, "r2SCAN": {"vacuum_step_hafnia_less_silica_eV": 0.123, "slab_gap_eV": 1.794, "highest_filled_state_shares": {"Si": 0.01, "O": 0.41, "Hf": 0.01, "Ag": 0.57, "Mg": 0.0}, "lowest_empty_state_shares": {"Si": 0.02, "O": 0.35, "Hf": 0.03, "Ag": 0.59, "Mg": 0.01}, "threshold_shift_V": -1.723, "largest_force_left_eV_per_angstrom": 0.73, "dopants": {"Ag": {"effective_coordination_number": 2.41, "oxygen_bond_angstrom": 2.221, "share_of_its_oxygens_on_Si": 0.46, "share_of_its_oxygens_on_Hf": 0.77}, "Mg": {"effective_coordination_number": 4.33, "oxygen_bond_angstrom": 2.074, "share_of_its_oxygens_on_Si": 0.3, "share_of_its_oxygens_on_Hf": 0.7}}, "Si_O_Si_bridges": 43, "oxygens_on_one_Si": 9, "O_O_bonds": 0}, "structure_from_the_learned_potentials": {"cell_angstrom": [10.5, 10.5, 28.0], "elements": "Si Si Si Si O Si O O O O O O O O Si O Si O O O O Si Si O Si O Si Si O Si O Si O O Si O O Si Si O Si O O O Si O Si O O O O O O O O Si O O O Si O O O O O O Si O O O Si O O O O Hf Hf Hf O O Hf O Hf O Hf O O Hf O O Hf Hf O O Hf Hf O O Hf Hf O O O O Hf O O Hf O Hf O O Hf O O O O O O O Hf O O O O Hf Hf O O O O O Hf Hf O O O O O O O O Hf Hf Ag O O Ag Mg Ag Mg O O O Ag Ag Ag", "tags": "1011010101001010100110011001000000101001000111001101111100101101010111101222222221111221111221211111112211122121212122121112112122111222121222221111111111111", "positions_angstrom": [[7.638, 8.598, 13.933], [0.029, 0.477, 6.081], [4.632, 1.288, 10.94], [1.98, 2.109, 9.831], [0.359, 4.674, 5.442], [9.459, 2.668, 10.964], [9.82, 3.483, 7.464], [8.716, 1.337, 11.547], [0.684, 6.24, 7.651], [7.536, 9.615, 12.502], [0.181, 1.954, 5.429], [3.672, 9.9, 7.733], [10.198, 7.409, 9.998], [10.15, 7.222, 5.453], [4.49, 3.849, 9.351], [7.643, 7.976, 5.531], [10.317, 6.119, 9.026], [6.54, 6.491, 7.329], [8.519, 3.264, 5.161], [5.034, 0.062, 9.928], [1.474, 8.146, 11.807], [5.299, 6.483, 8.341], [2.772, 0.63, 7.132], [1.972, 4.11, 12.167], [8.581, 10.224, 11.428], [7.267, 3.893, 7.383], [9.726, 9.904, 8.602], [1.938, 4.86, 10.801], [4.418, 3.445, 7.832], [9.18, 8.419, 5.957], [9.658, 9.838, 5.282], [4.358, 3.107, 6.262], [4.987, 6.878, 5.25], [2.139, 1.494, 8.36], [9.684, 3.627, 13.823], [1.559, 10.446, 6.289], [6.286, 7.666, 14.058], [0.732, 6.16, 6.021], [6.57, 6.749, 5.74], [5.277, 8.015, 8.922], [3.713, 6.039, 5.913], [9.44, 8.628, 7.576], [3.912, 6.239, 7.517], [5.132, 2.717, 10.276], [4.318, 9.317, 9.136], [2.811, 6.2, 10.63], [8.556, 4.02, 8.338], [9.779, 0.637, 7.526], [5.163, 1.256, 12.428], [8.158, 3.706, 14.435], [2.232, 6.563, 5.52], [0.475, 2.254, 10.351], [5.242, 5.281, 9.476], [10.009, 9.514, 11.828], [8.54, 3.18, 9.714], [0.364, 8.682, 10.734], [7.074, 5.351, 5.09], [8.817, 5.601, 8.661], [9.537, 3.744, 12.139], [9.993, 3.36, 5.852], [0.558, 5.02, 9.982], [2.95, 1.364, 10.901], [3.708, 4.437, 5.565], [0.613, 9.7, 9.461], [3.584, 1.677, 6.173], [0.075, 4.856, 14.401], [7.146, 3.866, 5.758], [2.779, 3.72, 9.742], [3.172, 8.749, 10.121], [8.549, 9.979, 9.766], [2.984, 7.67, 11.318], [5.812, 2.971, 5.528], [0.692, 2.623, 18.698], [0.729, 6.601, 22.857], [7.733, 6.601, 22.85], [4.232, 10.482, 21.379], [5.982, 2.647, 22.48], [7.732, 10.484, 21.381], [5.982, 4.117, 21.087], [9.484, 6.646, 20.894], [9.481, 2.646, 22.486], [9.519, 10.317, 17.359], [5.87, 1.808, 18.665], [9.554, 5.552, 17.036], [0.873, 9.413, 17.531], [5.983, 6.645, 20.894], [9.483, 4.117, 21.096], [4.133, 7.284, 14.472], [6.126, 3.119, 17.099], [4.29, 5.812, 19.041], [7.511, 9.598, 17.426], [7.732, 5.232, 21.377], [7.728, 3.794, 22.907], [0.746, 5.434, 19.35], [0.732, 5.234, 21.382], [4.17, 9.751, 17.37], [7.734, 2.772, 19.078], [2.832, 8.355, 17.937], [9.558, 6.532, 18.793], [2.375, 1.675, 18.809], [4.036, 7.682, 12.477], [3.999, 2.831, 18.461], [2.479, 1.398, 20.897], [2.481, 9.37, 21.096], [9.486, 1.544, 18.672], [0.765, 0.12, 19.271], [2.372, 0.375, 17.167], [0.73, 10.484, 21.383], [5.984, 1.394, 20.897], [6.212, 6.734, 18.697], [2.478, 6.648, 20.899], [10.376, 2.185, 14.082], [4.232, 5.233, 21.378], [4.07, 9.05, 15.43], [4.234, 6.599, 22.853], [0.548, 7.862, 18.727], [9.481, 9.369, 21.091], [4.233, 3.792, 22.905], [4.22, 0.284, 19.219], [5.983, 9.366, 21.09], [7.862, 4.016, 17.462], [7.633, 0.211, 19.148], [7.814, 5.406, 19.251], [0.731, 1.352, 22.858], [5.687, 8.454, 17.821], [0.727, 6.085, 15.827], [2.482, 2.646, 22.483], [0.406, 8.142, 15.959], [7.73, 9.043, 22.907], [0.729, 9.044, 22.908], [8.057, 7.884, 18.382], [2.184, 5.574, 17.027], [2.362, 6.567, 18.76], [2.481, 7.896, 22.484], [4.232, 9.041, 22.907], [0.732, 3.794, 22.91], [2.059, 6.996, 14.394], [7.732, 1.351, 22.856], [5.899, 0.432, 17.15], [4.231, 1.35, 22.852], [2.482, 4.119, 21.094], [9.481, 1.397, 20.9], [5.982, 7.895, 22.48], [9.481, 7.895, 22.48], [4.721, 10.418, 13.985], [4.413, 5.459, 15.247], [7.625, 9.559, 15.287], [6.688, 2.42, 13.531], [4.624, 4.502, 17.114], [1.839, 1.906, 13.233], [0.406, 8.158, 13.894], [9.013, 7.792, 13.795], [6.39, 5.631, 17.13], [9.058, 2.512, 16.957], [7.097, 5.614, 14.523], [8.88, 0.963, 15.171], [3.157, 4.52, 13.865]]}, "structure_after_r2SCAN": {"cell_angstrom": [10.5, 10.5, 28.0], "elements": "Si Si Si Si O Si O O O O O O O O Si O Si O O O O Si Si O Si O Si Si O Si O Si O O Si O O Si Si O Si O O O Si O Si O O O O O O O O Si O O O Si O O O O O O Si O O O Si O O O O Hf Hf Hf O O Hf O Hf O Hf O O Hf O O Hf Hf O O Hf Hf O O Hf Hf O O O O Hf O O Hf O Hf O O Hf O O O O O O O Hf O O O O Hf Hf O O O O O Hf Hf O O O O O O O O Hf Hf Ag O O Ag Mg Ag Mg O O O Ag Ag Ag", "tags": "1011010101001010100110011001000000101001000111001101111100101101010111101222222221111221111221211111112211122121212122121112112122111222121222221111111111111", "positions_angstrom": [[7.751, 8.494, 13.657], [0.029, 0.477, 6.081], [4.625, 1.28, 10.92], [1.989, 2.085, 9.854], [0.359, 4.674, 5.442], [9.476, 2.641, 10.929], [9.82, 3.483, 7.464], [8.734, 1.318, 11.518], [0.684, 6.24, 7.651], [7.536, 9.524, 12.303], [0.181, 1.954, 5.429], [3.672, 9.9, 7.733], [10.258, 7.416, 9.971], [10.15, 7.222, 5.453], [4.477, 3.843, 9.351], [7.643, 7.976, 5.531], [10.323, 6.103, 9.028], [6.54, 6.491, 7.329], [8.519, 3.264, 5.161], [5.034, 0.016, 9.94], [1.546, 8.203, 11.742], [5.299, 6.483, 8.341], [2.772, 0.63, 7.132], [1.946, 3.887, 12.063], [8.613, 10.224, 11.351], [7.267, 3.893, 7.383], [9.726, 9.904, 8.602], [1.905, 4.779, 10.791], [4.418, 3.445, 7.832], [9.18, 8.419, 5.957], [9.658, 9.838, 5.282], [4.358, 3.107, 6.262], [4.987, 6.878, 5.25], [2.139, 1.494, 8.36], [9.917, 3.604, 13.73], [1.559, 10.446, 6.289], [6.425, 7.557, 13.816], [0.732, 6.16, 6.021], [6.57, 6.749, 5.74], [5.314, 8.023, 8.892], [3.713, 6.039, 5.913], [9.44, 8.628, 7.576], [3.912, 6.239, 7.517], [5.134, 2.694, 10.23], [4.326, 9.303, 9.116], [2.758, 6.136, 10.649], [8.556, 4.02, 8.338], [9.779, 0.637, 7.526], [5.221, 1.292, 12.379], [8.468, 3.78, 14.51], [2.232, 6.563, 5.52], [0.456, 2.209, 10.288], [5.23, 5.283, 9.472], [10.066, 9.544, 11.741], [8.531, 3.163, 9.697], [0.433, 8.706, 10.658], [7.074, 5.351, 5.09], [8.817, 5.601, 8.661], [9.534, 3.726, 12.094], [9.993, 3.36, 5.852], [0.53, 4.977, 9.964], [2.972, 1.315, 10.855], [3.708, 4.437, 5.565], [0.639, 9.718, 9.394], [3.584, 1.677, 6.173], [0.395, 4.828, 14.127], [7.146, 3.866, 5.758], [2.768, 3.706, 9.692], [3.12, 8.649, 9.96], [8.543, 9.978, 9.712], [3.016, 7.629, 11.216], [5.812, 2.971, 5.528], [1.032, 2.658, 18.304], [1.034, 6.634, 22.407], [8.037, 6.634, 22.4], [4.537, 10.515, 20.93], [6.286, 2.68, 22.03], [8.036, 10.517, 20.931], [6.286, 4.15, 20.637], [9.788, 6.679, 20.444], [9.785, 2.679, 22.037], [9.803, 10.334, 16.958], [6.194, 1.819, 18.222], [9.815, 5.571, 16.595], [1.167, 9.456, 17.077], [6.288, 6.678, 20.444], [9.787, 4.15, 20.646], [4.336, 7.148, 14.155], [6.402, 3.049, 16.484], [4.575, 5.834, 18.608], [7.808, 9.577, 17.073], [8.037, 5.265, 20.927], [8.032, 3.827, 22.457], [1.05, 5.47, 18.897], [1.037, 5.267, 20.933], [4.484, 9.744, 16.97], [7.99, 2.798, 18.493], [3.099, 8.475, 17.628], [9.826, 6.508, 18.371], [2.703, 1.717, 18.367], [4.222, 7.694, 12.205], [4.335, 2.858, 18.008], [2.783, 1.43, 20.447], [2.785, 9.403, 20.646], [9.804, 1.578, 18.238], [1.117, 0.148, 18.798], [2.677, 0.48, 16.602], [1.034, 10.517, 20.933], [6.288, 1.427, 20.447], [6.506, 6.703, 18.261], [2.782, 6.681, 20.449], [10.61, 2.149, 13.925], [4.536, 5.266, 20.928], [4.212, 8.92, 15.103], [4.538, 6.632, 22.403], [0.801, 7.849, 18.17], [9.785, 9.402, 20.641], [4.537, 3.825, 22.455], [4.504, 0.318, 18.764], [6.287, 9.399, 20.64], [8.214, 4.02, 16.808], [7.921, 0.248, 18.734], [8.102, 5.412, 18.806], [1.036, 1.385, 22.408], [5.968, 8.445, 17.405], [1.02, 6.137, 15.45], [2.786, 2.679, 22.033], [0.686, 8.231, 15.486], [8.035, 9.076, 22.458], [1.033, 9.077, 22.458], [8.334, 7.878, 17.99], [2.521, 5.665, 16.598], [2.65, 6.631, 18.344], [2.785, 7.93, 22.034], [4.537, 9.074, 22.457], [1.036, 3.827, 22.46], [2.295, 6.914, 13.994], [8.036, 1.384, 22.406], [6.201, 0.435, 16.719], [4.535, 1.383, 22.402], [2.786, 4.152, 20.644], [9.786, 1.43, 20.45], [6.287, 7.928, 22.03], [9.785, 7.928, 22.03], [4.653, 10.428, 13.781], [4.642, 5.279, 14.812], [7.841, 9.492, 14.972], [6.351, 2.165, 14.436], [4.9, 4.49, 16.708], [2.213, 1.652, 14.716], [0.485, 8.17, 13.517], [9.123, 7.702, 13.454], [6.641, 5.596, 16.693], [9.504, 2.532, 16.539], [7.329, 5.539, 14.072], [9.069, 0.837, 14.709], [3.303, 4.255, 13.591]]}, "run_times": ["melt and quench of 2 cells with the learned potential PET-MAD, 64 runs (157 atoms): 2,581 to 6,597 s each on 4 vCPUs (AMD EPYC, Intel Xeon).", "r²SCAN relaxation, 125 runs (157 atoms): 120 to 1,118 s each on 16 vCPUs (AMD EPYC, Intel Xeon).", "HSE06 single point, 4 runs (157 atoms): 373 to 488 s each on 16 vCPUs (AMD EPYC)."]}